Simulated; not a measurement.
{"molecule": "InMe2(NHtBu)", "what": "The cross section and rate for the ionisation of (tert-butylamido)dimethylindium by electrons, with its polarisability, in the gas", "formula": "C6H16InN", "ligands": {"Me": "methyl", "NHtBu": "tert-butylamido"}, "about": "Each species is calculated as one molecule in vacuum, in its lowest form found. Molecules are chosen to fill series, and some have never been made.", "series": ["The ions of MMe2(NHtBu), in the gas", "The ions of In(NHtBu)X2, in the gas", "The ions of InMe2X, in the gas"], "method": {"structure": "The lowest form found of the neutral, a singlet, from starts that the learned potential OrbMol-v2 proposed. It was relaxed in ωB97X-D3(BJ), in PySCF.", "cross_section": "The binary-encounter-Bethe (BEB) model of Kim and Rudd (Phys. Rev. A 50, 3954), a formula with no fitted constant, on the binding and kinetic energies of Hartree–Fock orbitals from PySCF 2.15.1. Those are in def2-TZVP. The level with the largest share (99%) of the orbital that ωB97X-D3(BJ)'s ion lacks is moved to ωB97M-V's vertical ionisation energy, as is any that lies above that, and the others keep Hartree–Fock's energies, which are often too deep. The rates depend strongly on those levels, so they're rougher than the peak. It's the total over all the ions that a collision gives, but leaves out excitation followed by autoionisation. Orbitals of like energies are listed together. Atoms beyond Ne have that basis uncontracted, and SBKJC core potentials, after Huo and Kim (Chem. Phys. Lett. 319, 576). Ionisation from those cores is left out.", "on_G₀W₀'s_levels": "The same sum, on ωB97X-D3(BJ)'s orbitals in that basis, with their binding energies from PySCF's G₀W₀ (density-fitted, by analytic continuation), and with no level moved. Each estimates a band of the photoelectron spectrum, without spin–orbit coupling, though beyond about 20 eV a real band often breaks up into satellites. Levels that DFT puts deeper than 40 eV only keep DFT's energies, and are marked so. A level's make-up is Löwdin's, in the free atoms' orbitals.", "dipole_and_polarisability": "ωB97M-V without its VV10 term, in PySCF, with all electrons in x2c-TZVPPall and diffuse functions. The polarisability is the electronic part alone, from the dipole in small static fields."}, "checks_against_measurements": ["On 13 measured peak cross sections of main-group molecules (etchants, CO2 and halides of Si, Ga, Ge and Sn), BEB on Hartree–Fock's levels is off by a mean of 1.54 Å² (20.6%), and it misses the limits that were set beforehand (20% in values, 50% in their differences, and 85% of those with the right sign). Its mean signed error is -9.8%, and its largest is 3.71 Å². Its differences between related molecules are 38% off, and 10 of the 11 that are clearly not zero have the right sign. On those 13, BEB on G₀W₀'s levels is off by 22.7%, and misses the limits too. On 7 more (alcohols, oxides of nitrogen and C2H2), which are too few to judge, the two are off by 12.5% and 20.6%, or 16.1% and 19.5% with a rough value for SiMe4.", "The rates, and the cross sections away from the peak, aren't checked.", "On 240 measured photoelectron bands up to 20 eV, of 50 small closed-shell molecules with no metal (matched in order), G₀W₀ is off by a mean of 0.24 eV (1.6%) and at most 1.0 eV, which passes the limit of 3% that was set beforehand. On 58 measured first bands of closed shells, many with heavy atoms, G₀W₀ is off by a mean of 0.15 eV (1.3%) and at most 0.5 eV, which passes the limit of 3% that was set beforehand. Radicals' aren't checked.", "On 16 measured polarisabilities (of hydrides, halides, three metallocenes and OsO4), ωB97M-V is off by a mean of 0.31 Å³ (3.6%), which passes the limit of 6% that was set beforehand, as do its trends. It had no case like this one, so this counts as unchecked."], "vertical_ionisation_energy_eV": {"ωB97M-V": 7.86, "PBE0-D3(BJ)": 7.68, "r²SCAN-D4": 7.65, "B2GP-PLYP-D3(BJ)": 7.85}, "Hartree–Fock_orbitals_[binding_eV,kinetic_eV,electrons]": [[9.2, 42.0, 2, "moved to the ionisation energy"], [9.9, 31.8, 2], [10.9, 39.5, 2], [12.4, 33.9, 2], [12.7, 33.4, 2], [13.6, 32.7, 2], [13.7, 29.6, 4], [14.5, 26.1, 10], [15.1, 26.5, 2], [16.3, 27.3, 4], [17.0, 29.2, 2], [19.9, 37.8, 2], [24.4, 42.5, 4], [25.1, 34.9, 4], [26.4, 80.7, 2], [27.3, 116.6, 8], [28.0, 77.0, 2], [31.5, 44.4, 2], [96.6, 89.6, 6], [143.8, 59.7, 2], [305.1, 435.9, 12], [421.9, 601.9, 2]], "BEB_cross_section_Å²": {"8 eV": 0.0266, "10 eV": 0.442, "12 eV": 1.2, "15 eV": 3.07, "20 eV": 8.18, "30 eV": 15.5, "50 eV": 21.8, "70 eV": 23.2, "100 eV": 22.7, "200 eV": 18.2, "500 eV": 10.8, "1000 eV": 6.59}, "its_peak": {"eV": 76, "Å²": 23.2}, "BEB_rate_coefficient_for_Maxwellian_electrons_m³_per_s": {"kT = 2 eV": {"value": 7.2e-16, "with_the_methods'_highest_and_lowest_ionisation_energies": [7.2e-16, 7.8e-16]}, "kT = 3 eV": {"value": 5e-15, "with_the_methods'_highest_and_lowest_ionisation_energies": [5e-15, 5.2e-15]}, "kT = 5 eV": {"value": 3e-14, "with_the_methods'_highest_and_lowest_ionisation_energies": [3e-14, 3.1e-14]}, "kT = 10 eV": {"value": 1.6e-13, "with_the_methods'_highest_and_lowest_ionisation_energies": [1.6e-13, 1.6e-13]}}, "on_G₀W₀'s_levels": {"G₀W₀_levels_[binding_eV,kinetic_eV,electrons,make-up]": [[8.1, 42.8, 2, "77% N 2p"], [9.4, 33.2, 2, "77% C 2p"], [10.1, 42.1, 2, "43% C 2p, 32% N 2p"], [11.7, 34.5, 4, "68% C 2p, 24% H 1s"], [12.8, 35.2, 2, "46% C 2p, 31% H 1s"], [12.9, 29.1, 4, "54% C 2p, 34% H 1s"], [13.7, 26.6, 10, "58% C 2p, 37% H 1s"], [14.1, 27.1, 2, "52% C 2p, 28% H 1s"], [15.1, 28.1, 4, "60% C 2p, 23% H 1s"], [15.7, 29.9, 2, "51% C 2p, 23% H 1s"], [17.9, 39.0, 2, "27% H 1s, 26% C 2p"], [21.4, 48.0, 4, "42% C 2s, 34% H 1s"], [22.1, 36.4, 4, "46% C 2s, 32% H 1s"], [22.9, 88.1, 2, "56% In 4d"], [23.7, 120.6, 4, "99% In 4d"], [23.8, 104.7, 4, "84% In 4d"], [24.1, 67.4, 2, "35% In 4d, 23% C 2s"], [26.8, 44.3, 2, "36% C 2s, 31% N 2s"], [84.4, 89.8, 6, "100% In 4p", "DFT's"], [127.5, 60.5, 2, "99% In 4s", "DFT's"], [279.2, 435.5, 12, "99% C 1s", "DFT's"], [390.9, 601.4, 2, "100% N 1s", "DFT's"]], "BEB_cross_section_Å²": {"10 eV": 0.435, "12 eV": 1.35, "15 eV": 4.0, "20 eV": 9.82, "30 eV": 18.0, "50 eV": 24.6, "70 eV": 26.0, "100 eV": 25.2, "200 eV": 20.0, "500 eV": 11.8, "1000 eV": 7.21}, "its_peak": {"eV": 73, "Å²": 26.0}, "BEB_rate_coefficient_for_Maxwellian_electrons_m³_per_s": {"kT = 2 eV": 8.1e-16, "kT = 3 eV": 5.9e-15, "kT = 5 eV": 3.6e-14, "kT = 10 eV": 1.8e-13}, "agreement": "Its first level, at 8.11 eV, is 3% above ωB97M-V's vertical ionisation energy. Its peak is 12% above that on Hartree–Fock's levels, and its rate at kT = 3 eV is 18% above theirs."}, "in_ωB97M-V": {"dipole_moment_D": 0.33, "mean_polarisability_Å³": 18.4}, "atoms_in_ωB97X-D3(BJ)_Å": "In 0.000 0.000 0.000; C -0.901 -1.543 1.188; H -1.975 -1.349 1.333; H -0.805 -2.523 0.696; H -0.422 -1.603 2.177; C -0.513 0.586 -1.992; H -1.395 0.037 -2.353; H -0.726 1.665 -2.037; H 0.325 0.384 -2.676; C 3.858 1.408 0.693; C 2.426 1.973 0.707; C 2.089 2.535 -0.675; C 2.333 3.099 1.751; N 1.474 0.915 1.037; H 3.944 0.609 -0.060; H 4.602 2.189 0.465; H 4.110 0.976 1.676; H 2.786 3.341 -0.952; H 2.156 1.750 -1.445; H 1.068 2.946 -0.689; H 1.317 3.523 1.764; H 2.551 2.709 2.759; H 3.050 3.909 1.540; H 1.637 0.557 1.969", "run_times": ["ωB97X-D3(BJ) relaxations of a neutral species, with its vibrations, and its single points in four functionals and with spin–orbit coupling, and its ions at that structure, its Hartree–Fock orbitals and its dipole in small fields, in PySCF (24 atoms): 1,166 s on 8 vCPUs (AMD EPYC).", "ωB97X-D3(BJ) single points of a neutral and its cation, with the neutral's Hartree–Fock orbitals and G0W0 levels, in PySCF (24 atoms): 210 s on 8 vCPUs (AMD EPYC)."]}